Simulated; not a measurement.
{"formula": "RhPSe", "space_group": "P2_13", "property": "point defect", "of": {"defect": "Br on Se's site"}, "method": {"name": "r²SCAN supercell at one k-point, searched from several starting structures in PBEsol, corrected for its size, and set against HSE06's band edges", "program": "VASP 6.6.1, with our DFT code for the band edges and the permittivity, and pydefect 0.10.1 for the correction", "known_error": "Twenty donors' levels were 0.15 eV from measured ones on average, but the seven deeper than 0.1 eV were 0.4 off and the worst 1.4; formation energies were 0.5 eV off for Schottky and Frenkel pairs, nearly all in halides, and a like calculation of neutral oxygen vacancies was 0.8 eV off."}, "notes": ["Charges from +1 to −1 were calculated, in a supercell of 48 atoms whose images lie 10.1 Å apart. There, at one mean-value k-point, away from Γ, VASP relaxed ten defect structures with PBEsol, and then, with r²SCAN, the best at each charge that the defect held. A relaxation stops, often at its first step in the second functional, once it is predicted to gain under 4 meV more in the first or 8 meV in the second, and that gain is counted. One that runs out of steps may have up to 50 meV left. The size correction (after Kumagai and Oba) uses a static permittivity of 20.", "Br₂ is taken as no richer than at 1000 K and 1 bar, and all else is at 0 K.", "Only the nearest neighbours are listed, so longer bonds may be left out.", "The remaining notes are on the crystal's structure and ground state.", "A real form can lie above another if it is made at high pressure or temperature. DFT can also misrank two forms, as r²SCAN puts rutile above anatase, and hcp Co above bcc.", "The gap in r²SCAN is typically 20 to 30% too narrow, by our tests."], "caution": "Some of these results are doubtful; see the notes after them.", "structure": {"cell": {"a": 5.826}, "sites": [["Rh", "4a", 0.0138, 0.0138, 0.0138], ["P", "4a", 0.6135, 0.6135, 0.6135], ["Se", "4a", 0.3847, 0.3847, 0.3847]], "relaxed_in": "r²SCAN", "starting_structure": "a calculated one from the Materials Project"}, "values": {"host_band_gap_eV": 1.85, "stable_charges": [1, 0], "further_charges_may_be_stable": true, "transition_levels": [{"charges": "+1/0", "above_valence_band_eV": 1.83, "below_conduction_band_eV": 0.02, "kind": "shallow donor"}], "formation_energy_with_fermi_level_at_valence_band_top_eV": {"+1": 0.82, "0": 2.66}, "formation_energy_with_fermi_level_in_mid_gap_eV": 1.75, "growth_for_these_energies": {"favours_the_defect": "most", "chemical_potentials_from_elements_at_0_K_eV": {"Br": -1.08, "Se": -0.63}, "in_equilibrium_with": ["Br₂ gas at 1000 K and 1 bar", "solid RhP₂ from the Materials Project", "solid Rh₂P from the Materials Project"]}}, "ground_state": {"method": "r²SCAN", "program": "our DFT code", "energy_above_hull_meV_per_atom": 20, "magnetic_order": "none"}, "notes_on_the_results": {"notes": ["Aligned by the mean electrostatic potential, HSE06's valence-band top lies 0.29 eV below r²SCAN's, and its conduction-band bottom 0.18 eV above r²SCAN's, whose gap is 1.38 eV with the supercell's settings. Unless it is said below, a deep level stays put while those edges move, so its depth changes by that edge's shift.", "The level (+1/0) is shallow: no deeper state of its electron was found by a search that began in PBEsol, and a hydrogen-like model with a calculated band mass of 0.48 free-electron masses binds it by roughly 0.016 eV.", "At a charge of +1, it has 1 P at 2.44 Å and 3 Rh at 2.55 Å, where Se had 1 P at 2.31 Å and 3 Rh at 2.51 Å.", "This method can miss carriers that trap themselves on low-spin Co in its oxides, so it may miss one on Rh here, and a shallow level may in truth be deep. At a charge of −1 the extra electrons spread widely from each of the search's usual starting structures that settled in PBEsol, whose conduction band lies too low. So four distorted starting structures were relaxed again at a k-point where that band lies 0.13 eV higher. None gave a settled structure with those electrons localised in the gap. A DX centre isn't ruled out.", "These further numbers aren't settled. A state at a charge of −1 isn't counted, since a carrier is too loosely held for this method to be trusted on its energy. If it is counted, then by r²SCAN's own states, at +1 and −1, (+1/−1) lies 0.07 eV below the conduction-band bottom. A carrier in a wide orbital is counted from its band edge there, and moves with it from r²SCAN to HSE06. The energy of so spread an electron depends on the cell. At its one k-point, the perfect crystal's lowest empty level lies 0.02 eV above the conduction-band bottom.", "The remaining notes are on the crystal's structure and ground state.", "The crystal lies 20 meV per atom above another structure of this formula, one from Alexandria in space group Pca2_1."]}, "run_times": {"this_property": ["Our DFT code, r²SCAN single point (12 atoms, 54 k-points): 7 s on 4 vCPUs (AMD EPYC).", "Our DFT code, HSE06 single point with band energies (12 atoms, 5×5×5 k-mesh, bands at 3 k-points): 1.7 min on 16 vCPUs (AMD EPYC).", "Our DFT code, r²SCAN single point with band energies (12 atoms, 5×5×5 k-mesh, bands at 4 k-points): 11 s on 4 vCPUs (AMD EPYC).", "Our DFT code, r²SCAN DFPT Γ-point phonons, permittivity and Born charges with their ground state (12 atoms, 5×5×5 k-mesh, further k-points of its own for the field's response): 39 s on 16 vCPUs (AMD EPYC).", "pydefect, finite-size charge corrections, 10 runs: 1 to 3 s each on 4 vCPUs, summing to 21 s.", "Its runs, timed or not, include those on the perfect crystal, and any on an element, but not those behind its hull of competing phases."]}}